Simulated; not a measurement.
{"formula": "Na2Cr2TiS6", "space_group": "C2/m", "property": "refractive index and optical absorption", "method": {"name": "r²SCAN by independent particles, moved to HSE06's gap, without excitons, local fields, phonons or spin–orbit coupling", "program": "dft", "known_error": "We have no test on magnets, and in our tests on 54 other crystals with direct gaps over 1.2 eV, it missed the refractive index measured below the gap by 3% on average."}, "notes": ["In a magnet one shift for all transitions is crude, and those within an ion's own shell, which colour many such crystals, are missing.", "HSE06 can open a false gap in a magnetic chalcogenide, pnictide or intermetallic compound of V, Cr, Fe, Co or Ni that is really a metal, or make a real gap far too wide: in one of our tests three times the measured one.", "The onsets share the error of HSE06's gap. In our tests on 44 magnetic insulators of 3d metals, HSE06 missed the measured gap, mostly an edge of absorption, by 0.7 eV on average, and was usually too wide.", "The remaining notes are on the crystal's structure and ground state.", "r²SCAN can choose the wrong magnetic order, or give one to a crystal that really has none."], "caution": "The crystal's structure or ground state is in some doubt; see the notes after the results.", "structure": {"cell": {"a": 6.066, "b": 10.448, "c": 6.987, "beta": 106.52}, "sites": [["Na", "4g", 0, 0.1668, 0], ["Cr", "4h", 0, 0.3342, 0.5], ["Ti", "2c", 0, 0, 0.5], ["S", "4i", 0.2675, 0, 0.2967], ["S", "8j", 0.2343, 0.1683, 0.7006]], "relaxed_in": "r²SCAN", "starting_structure": "a calculated one from the Alexandria database"}, "values": {"refractive_index_at_long_wavelengths": 2.77, "electronic_permittivity": 7.72, "refractive_index_at_589_nm": 3.91, "refractive_index_at_589_nm_by_polarisation": {"perpendicular to the ab plane": 2.66, "along b": 4.23, "along a": 4.84}, "birefringence_at_long_wavelengths": 0.528, "birefringence_at_589_nm": 2.181, "abbe_number": null, "onset_of_direct_absorption_at_1_per_μm_eV": 1.95, "onset_above_band_gap_eV": 0.14, "onset_of_direct_absorption_at_10_per_μm_eV": 2.05, "direct_absorption_at_589_nm_per_μm": 21, "efficiency_of_an_ideal_solar_cell_0.5_μm_thick_by_direct_absorption_percent": 22.3}, "ground_state": {"method": "r²SCAN", "program": "dft", "energy_above_hull_meV_per_atom": 0, "magnetic_order": "antiferromagnetic"}, "notes_on_the_results": {"notes": ["Every transition is moved up by 0.65 eV, which makes the least direct gap 1.86 eV, as in HSE06. The band gap in HSE06 is 1.81 eV, and without phonons nothing is absorbed between the two.", "The transition across r²SCAN's least direct gap is forbidden or nearly so: its Kane energy 2|p|²/m is under 0.01 eV. The first transition at that point whose mean Kane energy is 1 eV or more lies 0.18 eV higher.", "Some polarisation reaches 1 per μm at 1.92 eV, and at 2.35 eV all of them do, a spread of 0.43 eV. The first polarisation lies along b and the last nearly perpendicular to the ab plane, 90° apart.", "Up to 9 eV, the mean ε₂, smoothed by 0.1 eV, has peaks of 7.7 at 2.2 eV, 8.6 at 3.7 eV and 8.6 at 4.6 eV.", "Light of 589 nm lies above the direct gap, so the index there is the real part of a complex one, which we haven't tested and which can change fast with the wavelength. The mean index doesn't rise from 656 nm to 486, where it is 3.42 and 3.00, so it has no Abbe number.", "The mean indices, the absorption, its onsets and the efficiency are from n and k averaged over the three principal polarisations, whose permittivities are the eigenvalues of the complex tensor. The electronic permittivity is the mean of those eigenvalues in the static limit, and so needn't be the mean index squared. At 589 nm the three polarisations have indices of 2.66, 4.23 and 4.84, and coefficients 4πk/λ of 0.18, 28 and 36 per μm. The onsets that are given for single polarisations are for linear ones, which needn't be these. Where the polarisations differ much, a real film or powder can be far from their mean, depending on its grains' size and orientation.", "Sunlight (AM1.5G) offers 19.4 mA/cm² above the band gap of 1.81 eV, of which a film 500 nm thick on a mirror, with no reflection at its front, absorbs 16.1. With only the radiative loss of a perfect absorber with that gap, a film's efficiency would be 22.3%.", "The remaining notes are on the crystal's structure and ground state.", "Without a U, the gap in r²SCAN of a compound with moments on an open d shell can be several times too narrow."]}, "run_times": {"this_property": ["HSE06 single point with band energies (22 atoms, 24 k-points, bands at 4 k-points, spin-polarised): 58 s on 16 vCPUs (AMD EPYC).", "r²SCAN single point with independent-particle optics (22 atoms, 96 k-points, 48-point k-mesh for the optics, 207 bands, k·p interpolation between the k-points, spin-polarised): 80 s on 16 vCPUs (AMD EPYC).", "r²SCAN single point with independent-particle optics (22 atoms, 96 k-points, 1 k-point for the optics, 61 empty bands, spin-polarised): 74 s on 16 vCPUs (Intel Xeon).", "Together these used 57 vCPU-minutes."]}}